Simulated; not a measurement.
{"formula": "NaTiVO5", "space_group": "C2/c", "property": "refractive index and optical absorption", "method": {"name": "r²SCAN by independent particles, moved to HSE06's gap, without excitons, local fields, phonons or spin–orbit coupling", "program": "dft", "known_error": "In our tests on 54 crystals with direct gaps over 1.2 eV, it missed the refractive index measured below the gap by 3% on average, while Abbe numbers were about a quarter too high, and absorption near the edge was often only half the measured."}, "notes": ["The onsets share the error of HSE06's gap. In our tests on 25 oxides of early transition metals to which it gave 2 to 4 eV, HSE06 missed the measured gap, mostly an edge of absorption, by 0.4 eV on average, and was usually too wide.", "Coordinates of k are in the reciprocal axes of the conventional cell.", "The remaining notes are on the crystal's structure and ground state.", "In a chromate or an alkali metal's vanadate, the gap in r²SCAN can be too wide, as four were by 15 to 23% in our tests."], "values": {"refractive_index_at_long_wavelengths": 2.15, "electronic_permittivity": 4.62, "refractive_index_at_589_nm": 2.24, "refractive_index_at_589_nm_by_polarisation": {"nearly perpendicular to the bc plane": 2.15, "along b": 2.19, "at 7° from c": 2.37}, "birefringence_at_long_wavelengths": 0.19, "birefringence_at_589_nm": 0.22, "abbe_number": 17, "onset_of_direct_absorption_at_1_per_μm_eV": 4.08, "onset_above_band_gap_eV": 0.23, "onset_of_direct_absorption_at_10_per_μm_eV": 4.32, "direct_absorption_at_589_nm_per_μm": 0, "efficiency_of_an_ideal_solar_cell_0.5_μm_thick_by_direct_absorption_percent": 0.0}, "structure": {"cell": {"a": 6.831, "b": 8.861, "c": 7.143, "beta": 113.66}, "sites": [["Na", "4e", 0, 0.3205, 0.25], ["Ti", "4a", 0, 0, 0], ["V", "4e", 0, 0.6776, 0.25], ["O", "4e", 0, 0.0608, 0.25], ["O", "8f", 0.0951, 0.2095, 0.6105], ["O", "8f", 0.1947, 0.4383, 0.9094]], "relaxed_in": "r²SCAN", "starting_structure": "a calculated one from the Alexandria database"}, "ground_state": {"method": "r²SCAN", "program": "dft", "energy_above_hull_meV_per_atom": 5, "magnetic_order": "none"}, "notes_on_the_results": {"notes": ["Every transition is moved up by 1.15 eV, which makes the least direct gap 3.85 eV, as in HSE06. That is also its band gap.", "The transition across r²SCAN's least direct gap, at the zone-boundary point k = (0, 1, 0), is weak: its Kane energy 2|p|²/m is 0.06 eV, as a mean over polarisations. The first transition at that point whose mean Kane energy is 1 eV or more lies 0.75 eV higher.", "Some polarisation reaches 1 per μm at 4.02 eV, and at 4.17 eV all of them do, a spread of 0.15 eV. The first polarisation lies at 3° from c and the last nearly perpendicular to the bc plane, 84° apart.", "Up to 11 eV, the mean ε₂, smoothed by 0.1 eV, has peaks of 9.7 at 5.1 eV and 4.2 at 8.6 eV."]}, "run_times": {"this_property": ["HSE06 single point with band energies (16 atoms, 48 k-points, bands at 6 k-points): 15 s on 16 vCPUs (AMD EPYC).", "r²SCAN single point with independent-particle optics (16 atoms, 100 k-points, 129 bands, k·p interpolation between the k-points): 66 s on 4 vCPUs (Intel Xeon).", "r²SCAN single point with independent-particle optics (16 atoms, 100 k-points, 1 k-point for the optics, 45 empty bands): 19 s on 4 vCPUs (Intel Xeon).", "Together these used 9.7 vCPU-minutes."]}}